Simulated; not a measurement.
{"series": "Capture at the levels of C_O–Li_i in α-quartz SiO₂", "what_changes": "the charge", "about": "These values are gathered from the members' own records, and the series may have further members that aren't given here. A pair of members is compared in the methods that have both. The methods disagree on it if two put it in opposite orders, each by more than any stated margin, and it's otherwise too close to tell if one is within that margin. Signs are counted likewise. A percentage is null where the mean size is within the margin. Agreement between methods doesn't show that they're right.", "quantities": [{"quantity": "the level above the valence band, in eV", "methods_and_checks": ["DFT, in supercells of 120 to 224 sites, with the screened hybrid HSE06, r²SCAN with 1/ε∞ of exact exchange (DD-r²SCAN), the middle-range hybrid HISS and plain r²SCAN. Each has its own band edges and its own curves, along the line between the two charges' minima. A small v is a vacancy. HSE06's levels passed their lab check, missing 55 measured ones, mostly in Si, Ge and GaN, by 0.13 eV on average (10% of the gap), while HISS's and r²SCAN's failed it. HSE06's differences within a host missed by 0.14 eV, nearly their own mean size, its only three in oxides were about 0.4 eV too shallow, and no gate oxide or silicon nitride was checked."], "members": [{"member": "(+3/+2)", "note": "+2 is never the stable charge. Its own record has further notes. The search for starts, in HSE06 or r²SCAN, met a state well under its own lowest C_O–Li_i(+3), at this charge or another, in which the host had rearranged further or another defect had formed. That state wasn't taken as a start.", "HSE06": 1.48, "DD-r²SCAN": 2.91, "HISS": 2.03, "r²SCAN": 0.58}, {"member": "(0/-1)", "note": "Its own record has further notes.", "HSE06": 4.33, "DD-r²SCAN": 6.21, "HISS": 5.15, "r²SCAN": 3.52}], "agreement": {"margin": 0.03, "all methods": {"on_each_member's_sign": {"disagree": 0}, "on_each_pair's_order": {"disagree": 0}}, "DD-r²SCAN against HSE06": {"on_each_member's_sign": {"disagree": 0}, "on_each_pair's_order": {"disagree": 0}, "mean_difference": 1.66, "mean_absolute_difference_as_percent_of_the_mean_size": 57.0, "mean_absolute_difference_in_changes_between_members_as_percent_of_their_mean_size": 15.8}, "HISS against HSE06": {"on_each_member's_sign": {"disagree": 0}, "on_each_pair's_order": {"disagree": 0}, "mean_difference": 0.685, "mean_absolute_difference_as_percent_of_the_mean_size": 23.6, "mean_absolute_difference_in_changes_between_members_as_percent_of_their_mean_size": 9.5}, "r²SCAN against HSE06": {"on_each_member's_sign": {"disagree": 0}, "on_each_pair's_order": {"disagree": 0}, "mean_difference": -0.855, "mean_absolute_difference_as_percent_of_the_mean_size": 29.4, "mean_absolute_difference_in_changes_between_members_as_percent_of_their_mean_size": 3.2}}}, {"quantity": "the mean of the two charges' relaxation energies, in eV", "methods_and_checks": ["DFT, in supercells of 120 to 224 sites, with the screened hybrid HSE06, r²SCAN with 1/ε∞ of exact exchange (DD-r²SCAN), the middle-range hybrid HISS and plain r²SCAN. Each has its own band edges and its own curves, along the line between the two charges' minima. A small v is a vacancy. These missed their lab check: 20 in HSE06, mostly in GaN, were too large by 0.17 eV on average (53% of their mean), as an offset and not a factor, though changes within a host were good to 28%."], "members": [{"member": "(+3/+2)", "note": "+2 is never the stable charge. Its own record has further notes.", "HSE06": 1.48, "HISS": 1.56, "r²SCAN": 1.4}, {"member": "(0/-1)", "note": "Its own record has further notes.", "HSE06": 1.22, "DD-r²SCAN": 1.28, "HISS": 1.27, "r²SCAN": 1.18}]}, {"quantity": "the classical barrier to capturing a hole, in eV, where the level is in the gap and the curves give one under 2.5", "methods_and_checks": ["DFT, in supercells of 120 to 224 sites, with the screened hybrid HSE06, r²SCAN with 1/ε∞ of exact exchange (DD-r²SCAN), the middle-range hybrid HISS and plain r²SCAN. Each has its own band edges and its own curves, along the line between the two charges' minima. A small v is a vacancy. These missed their lab check: half of 16 in HSE06 were 0.12 to 2.3 eV where the measured activation energy is under 0.09, so a high one doesn't show that the real capture is slow."], "members": [{"member": "(+3/+2)", "note": "+2 is never the stable charge. Its own record has further notes.", "HSE06": 0.0, "HISS": 0.04}, {"member": "(0/-1)", "note": "Its own record has further notes. HSE06's and r²SCAN's rest on an extended curve."}]}]}